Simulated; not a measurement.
{"material": "amorphous Si₉₄B₆ oxynitride with 35% N", "nominal_atomic_percent": {"B": 2.24, "N": 21.92, "O": 40.72, "Si": 35.12}, "how_its_cells_were_made": "The learned potential PET-MAD-S 1.6 cooled 6 melts of about 101 atoms (starting temperature 4200 to 4500 K) at 110 to 120 K/ps, with its pressure corrected to DFT's, to 45% of their starting temperature, and then to 300 K in a few ps. VASP, in r²SCAN+rVV10 without spin, then relaxed each glass's atoms and volume at 0 K. Springs kept the hot anions from pairing. So fast a quench leaves more disorder than a real glass has, and the composition may really crystallise or unmix.", "caution": "Some of these results are doubtful; see the notes after them.", "cell": "Number 1 of 6. One cell's values scatter about the glass's.", "atoms_in_the_cell": {"B": 2, "N": 22, "O": 40, "Si": 35}, "structure": {"method": "A learned potential's quench, last relaxed in r²SCAN+rVV10 by our DFT code.", "cubic_cell_side_angstrom": 10.893, "positions_angstrom": {"B": [[3.94, 8.12, 7.25], [0.87, 1.02, 10.18]], "N": [[9.83, 1.4, 4.42], [3.68, 1.71, 2.27], [2.99, 8.27, 6.43], [2.1, 1.35, 10.86], [9.22, 9.88, 5.67], [1.52, 5.22, 7.69], [4.03, 4.93, 7.54], [0.11, 4.25, 3.96], [9.68, 8.74, 1.27], [6.41, 9.57, 5.55], [0.8, 1.99, 2.46], [3.11, 10.88, 4.53], [7.79, 9.93, 8.13], [8.38, 10.47, 10.46], [10.08, 4.75, 9.2], [10.69, 3.33, 6.83], [2.16, 6.05, 5.15], [6.59, 1.46, 9.4], [8.44, 7.78, 6.48], [9.65, 5.53, 6.36], [8.83, 1.95, 8.55], [8.18, 3.63, 10.88]], "O": [[4.9, 10.36, 9.06], [8.86, 2.84, 2.6], [1.0, 7.64, 10.88], [7.82, 9.75, 3.06], [3.79, 1.73, 8.54], [3.71, 8.59, 10.54], [0.09, 10.88, 10.65], [9.59, 7.86, 3.87], [2.62, 4.72, 2.86], [1.95, 8.41, 3.85], [7.38, 6.02, 4.67], [7.44, 7.35, 2.39], [10.66, 3.96, 1.01], [9.3, 8.01, 9.68], [4.73, 2.13, 4.6], [0.6, 1.79, 9.09], [3.19, 6.73, 1.39], [6.74, 5.86, 7.13], [10.79, 0.7, 6.95], [0.46, 10.54, 4.24], [5.66, 1.04, 6.93], [4.6, 4.33, 1.41], [6.46, 4.01, 8.79], [6.04, 3.56, 6.24], [8.54, 3.66, 5.0], [6.36, 2.45, 1.8], [6.51, 8.44, 10.07], [4.58, 2.34, 10.79], [9.61, 6.14, 0.58], [2.65, 3.79, 9.78], [1.76, 10.55, 2.15], [3.0, 6.33, 9.74], [7.16, 1.54, 4.77], [0.38, 8.03, 5.9], [5.5, 10.88, 3.21], [4.84, 7.95, 8.18], [9.69, 0.32, 1.98], [7.29, 4.81, 2.35], [2.46, 3.69, 5.4], [5.13, 6.13, 3.14]], "Si": [[2.79, 5.06, 8.81], [1.79, 4.66, 4.23], [10.43, 2.02, 7.87], [8.46, 2.29, 4.2], [4.19, 0.88, 3.72], [10.71, 3.38, 2.49], [7.77, 9.37, 6.5], [7.99, 9.01, 9.6], [6.59, 10.08, 4.05], [10.03, 4.13, 5.46], [3.21, 2.3, 9.94], [7.59, 3.47, 1.56], [6.78, 6.1, 3.19], [7.98, 0.5, 9.05], [10.73, 0.76, 3.11], [8.02, 6.2, 6.19], [8.67, 8.39, 2.64], [2.66, 4.98, 6.42], [5.86, 2.07, 5.72], [9.74, 8.26, 5.46], [9.66, 4.66, 10.75], [2.16, 1.21, 1.66], [7.53, 2.92, 9.38], [3.9, 5.54, 2.23], [2.06, 10.01, 3.71], [2.64, 7.37, 0.0], [4.78, 2.71, 1.43], [5.76, 4.62, 7.45], [10.21, 7.57, 0.12], [10.29, 0.2, 5.54], [9.7, 10.35, 0.61], [5.0, 8.85, 9.56], [5.23, 0.95, 8.5], [10.7, 4.88, 7.71], [1.88, 7.7, 5.34]]}}, "density": {"method": "The volume that VASP's r²SCAN+rVV10 gave after the learned potential's quench.", "known_error": "It was 4% from the measured density (root mean square) in 45 oxide glasses and dense films.", "g_per_cm3": 2.51}, "thermal_conductivity": {"method": "Calculated by the harmonic theory of Allen and Feldman, in r²SCAN+rVV10 without spin, by our plane-wave PAW DFT code. That relaxed the cell's atoms again at its volume, to 0.003 eV/Å, and found its force constants by perturbation theory, at 500 eV and Γ. They were interpolated to 4×4×4 wavevectors, with the long-ranged forces of the Born charges. A mode's diffusivity sums its couplings to the others by the heat flux, and we gave that sum's delta function a Gaussian's standard deviation of 1.6 meV, which is four spacings of the lower half of the modes. The modes have Bose–Einstein statistics, and the structure is frozen at every temperature. Anharmonicity, the long free paths of sound waves, any electrons' heat and a film's interfaces are left out.", "known_error": "It usually reads low, and it failed its check on films. For about 55 bulk oxide glasses at room temperature, it gave a median 0.8 of the measured value, and 0.65 to 1.1 for eight in ten. About a quarter of those were measured as diffusivities, which we multiplied by our own heat capacities. For 19 oxide and nitride films the median was 0.8 too, but that range was 0.5 to 1.6, and it predicted the changes between one laboratory's films no better than assuming none. In–Zn and In–Ga–Zn oxides read 0.45 to 0.75, and no oxide of Hf or Zr could be checked. Other temperatures are nearly unchecked, and the cold values can be much lower still, as Si₃N₄'s was at 100 K.", "at_300_k_w_per_m_k": 1.05, "along_x_y_and_z_at_300_k_w_per_m_k": [1.15, 0.932, 1.06], "by_temperature_w_per_m_k": {"100 K": 0.452, "150 K": 0.674, "200 K": 0.836, "250 K": 0.956, "300 K": 1.05, "400 K": 1.17, "500 K": 1.25, "600 K": 1.3}}, "dielectric_response": {"method": "Perturbation theory in r²SCAN+rVV10 by our DFT code, on a shifted 2×2×2 mesh, with the ions' part from the harmonic modes at Γ. One soft mode can dominate that part in a cell.", "known_error": "These weren't themselves checked against measurements. In 356 oxide cells both constants were a median 2% above those of a method in VASP, whose static constant erred by about 25% against measured oxides. That one was 1.6 to 1.8 times too high for five of nine films with much La or Zr, and only 0.4 to 0.6 of the four highest measured constants, those of Nb₂O₅, SrTa₂O₆, LaLuO₃ and a bismuth borate.", "electronic_dielectric_constant": 2.75, "static_dielectric_constant": 5.31, "mean_born_charges_e": {"B": 1.98, "N": -2.09, "O": -1.78, "Si": 3.23}}, "notes_on_the_results": {"caution": ["In this cell, as last relaxed in r²SCAN+rVV10 by our DFT code, boron has only two neighbours within 2 Å at 1 of 2 sites. The learned potential's fast quench often leaves such atoms, which a real glass needn't have. In r²SCAN+rVV10, cells with them typically have a harmonic mode at 1,800 to 2,100 cm⁻¹, which cells without them lack."]}, "run_times": ["r²SCAN+rVV10 relaxation, perturbation theory with a field and Allen–Feldman sums in our DFT code (99 atoms): 360 s on 16 vCPUs (AMD EPYC)."]}